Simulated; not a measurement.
{"formula": "PdReCl6", "space_group": "C2/m", "property": "refractive index and optical absorption", "method": {"name": "r²SCAN+rVV10 by independent particles, moved to HSE06's gap, without excitons, local fields, phonons or spin–orbit coupling", "program": "dft", "known_error": "We have no test on magnets, and in our tests on 54 other crystals with direct gaps over 1.2 eV, it missed the refractive index measured below the gap by 3% on average."}, "notes": ["Spin–orbit coupling, which is left out, may change the gap and this spectrum.", "The onsets share the error of HSE06's gap. In our one test on a magnet of a 4d or 5d metal HSE06's gap was about 2 eV wider than the measured one, and in 44 magnetic insulators of 3d metals it missed by 0.7 eV on average.", "The remaining notes are on the crystal's structure and ground state.", "Without a U, the gap in r²SCAN+rVV10 of a compound with moments on an open d shell can be several times too narrow.", "The magnetic orders were compared without spin–orbit coupling, which is strong on Re, and can change which is lowest.", "r²SCAN+rVV10 can choose the wrong magnetic order, or give one to a crystal that really has none."], "caution": "The crystal's structure or ground state is in some doubt; see the notes after the results.", "values": {"refractive_index_at_long_wavelengths": 2.19, "electronic_permittivity": 4.79, "refractive_index_at_589_nm": 2.24, "refractive_index_at_589_nm_by_polarisation": {"at 10° from b": 2.06, "at 22° from a": 2.23, "at 12° from c": 2.56}, "birefringence_at_long_wavelengths": 0.098, "birefringence_at_589_nm": 0.497, "abbe_number": null, "onset_of_direct_absorption_at_1_per_μm_eV": 1.93, "onset_above_band_gap_eV": 0.23, "onset_of_direct_absorption_at_10_per_μm_eV": 2.01, "direct_absorption_at_589_nm_per_μm": 13, "efficiency_of_an_ideal_solar_cell_0.5_μm_thick_by_direct_absorption_percent": 19.1}, "structure": {"cell": {"a": 6.394, "b": 10.206, "c": 6.836, "beta": 121.71}, "sites": [["Pd", "2a", 0, 0, 0], ["Re", "2c", 0, 0, 0.5], ["Cl", "4i", 0.4252, 0, 0.7141], ["Cl", "8j", 0.0057, 0.1595, 0.2458]], "relaxed_in": "r²SCAN+rVV10", "starting_structure": "a calculated one from the Alexandria database"}, "ground_state": {"method": "r²SCAN+rVV10", "program": "dft", "energy_above_hull_meV_per_atom": 43, "magnetic_order": "antiferromagnetic"}, "notes_on_the_results": {"notes": ["Every transition is moved up by 1.21 eV, which makes the least direct gap 1.93 eV, as in HSE06. The band gap in HSE06 is 1.71 eV, and without phonons nothing is absorbed between the two.", "The transition across r²SCAN+rVV10's least direct gap is weak: its Kane energy 2|p|²/m is 0.07 eV, as a mean over polarisations. No transition at that point up to 3.0 eV higher has a mean Kane energy of 1 eV. But absorption is strong just above that gap, so the transition across the least direct gap doesn't describe the edge.", "The polarisations' onsets lie close together: their spread, from where one reaches 1 per μm to where all do, is 0.07 eV.", "Up to 9 eV, the mean ε₂, smoothed by 0.1 eV, has 6 peaks, of which the lowest in energy and the most prominent are 2.2 at 2.1 eV, 2.1 at 3.2 eV, 6.2 at 5.4 eV and 3.5 at 7.6 eV.", "Light of 589 nm lies above the direct gap, so the index there is the real part of a complex one, which we haven't tested and which can change fast with the wavelength. The mean index doesn't rise from 656 nm to 486, where it is 2.54 and 2.24, so it has no Abbe number.", "Sunlight (AM1.5G) offers 22.2 mA/cm² above the band gap of 1.71 eV, of which a film 500 nm thick on a mirror, with no reflection at its front, absorbs 14.8 by direct transitions. With only the radiative loss of a perfect absorber with that gap, a film's efficiency would be 19.1%. That is as uncertain as the absorption near the edge.", "The shift exceeds the gap that it corrects, so the strength of the absorption near the edge is uncertain. Where that absorption is strong, the index is uncertain too, even at long wavelengths. In a magnet one shift for all transitions is crude, and those within an ion's own shell, which colour many such crystals, are missing. Its magnetic order, with its orbitals, has less symmetry than the given structure, and so adds to any difference between polarisations. Domains, or warmth, would average that part out. Local fields would lower the index and the absorption most for light polarised perpendicular to its chains. If p, d or f levels of Re form a band edge, spin–orbit coupling mixes them, which can brighten a weak or forbidden transition, though not one that parity forbids.", "The remaining notes are on the crystal's structure and ground state.", "The crystal's relaxation moved far from the starting structure."]}, "run_times": {"this_property": ["HSE06 single point with band energies (16 atoms, 18 k-points, bands at 9 k-points, spin-polarised): 21 s on 16 vCPUs (AMD EPYC).", "r²SCAN+rVV10 single point with independent-particle optics (16 atoms, 108 k-points, 165 bands, k·p interpolation between the k-points, spin-polarised): 47 s on 16 vCPUs (AMD EPYC).", "r²SCAN+rVV10 single point with independent-particle optics (16 atoms, 108 k-points, 1 k-point for the optics, 44 empty bands, spin-polarised): 25 s on 16 vCPUs (AMD EPYC).", "Together these used 25 vCPU-minutes."]}}